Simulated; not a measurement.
{"formula": "Nb9Mn4Ge", "space_group": "I4/mcm", "property": "relaxed structure and formation energy", "method": {"name": "r²SCAN", "program": "dft", "known_error": "On magnetic metals in our tests, it missed measured formation enthalpies by 0.08 eV per atom and volumes by 2% on average. Its competing phases and elements may have used any of our builds. Put on one zero, their energies agreed within 0.13 meV per atom in nine of ten, but about one magnetic run in fifty ended in another state."}, "notes": ["A learned potential took the relaxation's first steps, and DFT finished it. No distortion of lower symmetry was looked for, except any that an order of spins or orbitals brings, so the crystal may be unstable against one.", "In our tests the cohesive energies of 22 transition metals missed by 0.4 eV per atom on average, and a compound carries its elements' errors in proportion.", "The states at the Fermi level are averaged over about 0.1 eV.", "A label such as Nb1 counts that element's sites, in the structure's order.", "The formation energy is relative to bcc Nb, antiferromagnetic δ-Mn (lower in r²SCAN than its usual form) and diamond Ge.", "Our list of phases has no other structure of this formula, so none was compared.", "r²SCAN can give a metal moments that are too large, or that the real one lacks, and can choose the wrong order."], "caution": "Some of these results are doubtful; see the notes after them.", "structure": {"cell": {"a": 13.381, "c": 5.152}, "sites": [["Nb", "4b", 0, 0.5, 0.25], ["Nb", "16k", 0.0656, 0.2952, 0], ["Nb", "16k", 0.0816, 0.841, 0], ["Mn", "8e", 0.25, 0.25, 0.25], ["Mn", "8h", 0.1339, 0.6339, 0], ["Ge", "4a", 0, 0, 0.25]], "relaxed_in": "r²SCAN", "before_relaxation": {"source": "a guess, made by putting other elements into another crystal's structure, and relaxing or resizing it with learned potentials", "space_group": "I4/mcm", "cell": {"a": 13.423, "c": 5.142}, "sites": [["Nb", "4b", 0, 0.5, 0.25], ["Nb", "16k", 0.0666, 0.2945, 0], ["Nb", "16k", 0.0846, 0.839, 0], ["Mn", "8e", 0.25, 0.25, 0.25], ["Mn", "8h", 0.1333, 0.6333, 0], ["Ge", "4a", 0, 0, 0.25]]}}, "values": {"formation_energy_eV_per_atom": -0.126, "energy_above_hull_meV_per_atom": 8, "cohesive_energy_eV_per_atom": 5.46, "band_gap_eV": 0.0, "states_at_fermi_level_per_eV_per_atom": 0.71, "unenhanced_sommerfeld_coefficient_mJ_per_K2_per_mol_of_atoms": 1.67, "density_g_per_cm3": 8.13, "volume_Å3_per_atom": 16.47, "magnetic_order": "antiferromagnetic", "kind_of_order_is_decided_in_this_method": false, "net_moment_μB_per_formula_unit": 0.0, "dimensions_of_bonding": 3, "is_polar": false, "nearest_neighbours_Å": {"Mn–Mn": 2.55, "Ge–Ge": 2.58, "Nb–Nb": 2.58}, "neighbours": {"Nb1": "10 Nb (2 at 2.58 and 8 at 3.15 Å) and 4 Mn at 2.84 Å", "Nb2": "9 Nb (2 at 2.63 to 2.68 and 7 at 3.12 to 3.16 Å) and 5 Mn (1 at 2.83, 2 at 2.85 and 2 at 2.89 Å)", "Nb3": "10 Nb at 2.68 to 3.38 Å, 2 Ge at 2.72 Å and 3 Mn (1 at 2.86 and 2 at 2.87 Å)", "Mn1": "4 Mn (2 at 2.55 and 2 at 2.58 Å) and 8 Nb (4 at 2.85 and 4 at 2.87 Å) [icosahedron]", "Mn2": "2 Mn at 2.55 Å (61° apart) and 10 Nb at 2.83 to 2.89 Å [icosahedron]", "Ge": "2 Ge at 2.58 Å and 8 Nb at 2.72 Å"}, "lowest_mixture_of_other_formulas": [{"formula": "NbMn2", "space_group": "P6_3/mmc", "share_of_atoms": 0.429, "formation_energy_eV_per_atom": -0.055, "structure_is_from": "the Materials Project"}, {"formula": "Nb", "share_of_atoms": 0.357}, {"formula": "Nb2Ge", "space_group": "Pnma", "share_of_atoms": 0.214, "formation_energy_eV_per_atom": -0.511, "structure_is_from": "Alexandria"}], "energy_above_that_mixture_meV_per_atom": 8}, "notes_on_the_results": {"notes": ["The hull is built from a list of measured and predicted phases of these elements, in the same method. Most of those were relaxed by a learned potential and then loosely by DFT, which in a few left the potential's cell as it was. Where a further search of such a phase's structure and magnetic order ended lower and lowers the hull, that result counts.", "The relaxed crystal is itself among the listed phases, one built by analogy with a form of Nb₉Ni₄Ge.", "The magnetic order is undecided, since the lowest states are too close to rank with confidence.", "Against the structure on which the magnetic orders were first compared, the lowest one's relaxation shifts atoms by up to 0.06 Å."]}, "run_times": {"relaxation_and_ground_state": ["The learned potential PET-OMat, first guess at the structure, which DFT may not use (28 atoms): 6 s on 4 vCPUs (AMD EPYC).", "r²SCAN single point, 2 runs (28 atoms): 38 s (24 k-points, spin-polarised) and 52 s (81 k-points, light settings) on 4 vCPUs (Intel Xeon).", "r²SCAN single point, 26 runs (spin-polarised): from 11 s (28 atoms, 81 k-points, light settings) to 3.0 min (112 atoms, 24 k-points, light settings) on 16 vCPUs, summing to 24 min.", "r²SCAN relaxation, 7 runs (spin-polarised): from 47 s (28 atoms, 81 k-points, 6 steps) to 4.5 min (56 atoms, 40 k-points, 6 steps) on 16 vCPUs (Intel Xeon), summing to 16 min.", "r²SCAN single point (28 atoms, 81 k-points, spin-polarised, light settings): 32 s on 16 vCPUs (AMD EPYC).", "r²SCAN single point with band energies (28 atoms, 192 k-points, bands at 121 k-points, spin-polarised): 3.6 min on 16 vCPUs (Intel Xeon).", "Together these used 12 vCPU-hours."]}}